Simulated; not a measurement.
{"formula": "K3Ag2CrF9", "space_group": "P-3m1", "property": "orbital make-up of the electronic states", "method": {"name": "r²SCAN+U (U = 1 eV on Cr), with Löwdin's projections of the states", "program": "our DFT code", "known_error": "In our tests on eleven compounds of Cr to Ni, VASP's U, which acts on other orbitals than our DFT code's, gave the d states 1 to 9 points more of the valence edge, in one made the lowest empty state another band's, and moved the d states' centre up by up to 0.4 eV and the anion's p down by up to 0.6 in the five where those were compared, while another choice of orbitals often changes a share by 10 to 60% of itself."}, "notes": ["Our DFT code projects the states on free atoms' orbitals, made orthogonal by Löwdin's method, and our own script averages over energy, so counts and shares are approximate.", "A shell's centre is the mean energy of the middle 80% of its filled states, over all its element's atoms, and its marks are the means around their 10% and 90% points. Its count includes its share of the bonds, so a formally empty shell has one too.", "What a shell has below the lowest energy that is counted, as in the 2s bands of N, O and F, is left out, so its count can be short.", "Energies are from the Fermi level, and states are counted down to −12 eV, or −17 for K 3p. A shell may have gaps between its marks, so its centre is a mean and needn't be a level. Weight in a distant band can pull a mark far out, and the centre too.", "The U lowers the filled states of the shell that it acts on and raises the empty ones, so these figures depend on its size.", "Densities of states are of both spins, and are converged to about 5%, except beside narrow peaks and in dips. Those at the Fermi level are averaged over about 0.1 eV, so beside a steep edge they take in its tail.", "The empty d shell of K isn't projected on, though those of Ca, Sr and Ba are. So the other atoms' figures take in part of that weight, and can read up to about a fifth higher than they would beside one of those three.", "The rest of the states lies in shells that aren't named, such as most elements' outer s, or in no orbital, as between the atoms. Most metals' empty p shells aren't projected on, so their neighbours' counts and shares take in part of that weight.", "The remaining notes are on the crystal's structure and ground state.", "r²SCAN+U can choose the wrong magnetic order, or give one to a crystal that really has none."], "caution": "The crystal's structure or ground state is in some doubt; see the notes after the results.", "values": {"filled_shells": {"K 3p": {"electrons_per_atom": 6.0, "centre_eV": -12.87, "lower_mark_eV": -12.9, "upper_mark_eV": -12.8}, "Ag 4d": {"electrons_per_atom": 9.6, "centre_eV": -2.39, "lower_mark_eV": -5.1, "upper_mark_eV": -1.0}, "Cr 3d": {"electrons_per_atom": 3.9, "centre_eV": -2.89, "lower_mark_eV": -6.0, "upper_mark_eV": -1.0}, "F 2p": {"electrons_per_atom": 5.7, "centre_eV": -4.45, "lower_mark_eV": -5.9, "upper_mark_eV": -2.6}}, "states_at_the_fermi_level_per_eV_per_atom": 0.19, "mean_states_per_eV_per_atom_in_ranges_from_the_fermi_level": {"−1.5 to 0 eV": 0.36, "−0.3 to 0 eV": 0.083, "0 to 0.3 eV": 0.22, "0 to 1.5 eV": 0.044}, "shares_at_the_fermi_level_percent": {"Ag 4d": 63, "F 2p": 34, "Cr 3d": 1, "the rest": 2}, "states_at_the_fermi_level_per_eV_per_atom_of_its_element": {"Ag 4d": 0.87, "Cr 3d": 0.041, "F 2p": 0.11}}, "structure": {"cell": {"a": 6.057, "c": 7.396}, "sites": [["K", "1a", 0, 0, 0], ["K", "2d", "1/3", "2/3", 0.302], ["Ag", "2d", "1/3", "2/3", 0.8185], ["Cr", "1b", 0, 0, 0.5], ["F", "3e", 0.5, 0, 0], ["F", "6i", 0.1487, 0.8513, 0.6494]], "relaxed_in": "r²SCAN+U (U = 1 eV on Cr)", "starting_structure": "a calculated one from the Alexandria database"}, "ground_state": {"method": "r²SCAN+U", "program": "our DFT code", "energy_above_hull_meV_per_atom": 22, "magnetic_order": "ferromagnetic"}, "notes_on_the_results": {"notes": ["Within 1.5 eV of the Fermi level the density of states, per eV and atom and averaged over about 0.1 eV, is highest (1.32) at −1.00 eV. It stays above half of that from −1.13 to −0.93 eV. Within 1.5 eV of the Fermi level it is lowest (0.000) at the upper end of that range.", "The remaining notes are on the crystal's structure and ground state.", "The Cr ions lie on a symmetry axis and, by a rough count from the net moment, may have their d level partly filled. Uniform strains that split it led to no clearly lower state, but no run started from a Jahn–Teller distortion that alternates from ion to ion. So r²SCAN+U could have missed a gap that needs such a distortion, or an order of the orbitals or charges.", "The electrons with a U may settle in several states, and this is the lowest that a search found in this cell.", "The ground state's Fermi level lies about 0.2 eV below a gap of about 2.7 eV, with 1 hole between them for every 15 atoms.", "The crystal comes out as a metal with its U, which suits insulators: a U favours moments, and an order of charges or orbitals that would open a gap can be missed."]}, "run_times": {"this_property": ["Our DFT code, r²SCAN+U single point with density of states (15 atoms, 245 k-points, 1,521-point k-mesh for the density of states, spin-polarised): 88 s on 16 vCPUs (Intel Xeon)."]}}